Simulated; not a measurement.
{"formula": "SrAg3Sn", "space_group": "Cm", "property": "Bader charges", "method": {"name": "r²SCAN, with Bader's analysis of the density", "program": "our DFT code", "known_error": "In our tests on over 100 crystals, our DFT code's and VASP's mean charges of an element differed by 0.01 e in the median, and by about 0.3 e at most, in perchlorates, where our DFT code's match a calculation with all the electrons."}, "notes": ["A Bader charge is not an oxidation state: in a salt it's usually smaller, and in an alloy it also counts how the atoms share the space.", "Our own script averages the atoms' charges, and gives any maximum of the density on a bond between two like atoms of a non-metal or metalloid to those atoms.", "Electrons between the atoms, as in an electride, count as an atom's unless the density has a maximum there.", "The values leave out spin–orbit coupling."], "structure": {"cell": {"a": 7.208, "b": 6.876, "c": 6.126, "beta": 125.65}, "sites": [["Sr", "2a", 0, 0, 0], ["Ag", "2a", 0.3333, 0, 0.7328], ["Ag", "4b", 0.4954, 0.2147, 0.4919], ["Sn", "2a", 0.6689, 0, 0.2699]], "relaxed_in": "r²SCAN", "starting_structure": "a calculated one from the Alexandria database"}, "values": {"mean_charges_e": {"Sr": 1.45, "Ag": -0.42, "Sn": -0.19}, "mean_basin_volumes_Å3": {"Sr": 20.9, "Ag": 24.6, "Sn": 28.5}}, "ground_state": {"method": "r²SCAN", "program": "our DFT code", "energy_above_hull_meV_per_atom": 97, "magnetic_order": "none"}, "run_times": {"this_property": ["Our DFT code, r²SCAN single point with Bader charges (5 atoms, 800 k-points): 24 s on 4 vCPUs (AMD EPYC)."]}}